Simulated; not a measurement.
{"subject": "A step of wet etching: the Si–Si bond of SiH₂–Si on an edge of a ten-atom cage cut from silicon and capped with H, as on a (100) face, attacked in water by F⁻, with 3 further water molecules", "context": "The cluster is a free molecule that stands for one site of silicon, with no lattice to hold it. The etchant is met in ammonium fluoride and buffered HF. Clusters and etchants are crossed systematically, so this needn't be a workable etch, and one step's rate isn't a film's etch rate.", "cluster_smiles": "[SiH2]1[SiH]2[SiH2][SiH]3[SiH2][SiH]1[SiH2][SiH:2]([SiH2]2)[SiH2:1]3", "etchant_smiles": "[F-:3]", "numbered_atoms": "1 is the centre, 2 leaves it, and 3 or an atom like it attacks. Protons on N, O, S and halogens are free to move, so the names are of the starting forms.", "total_charge": -1, "method": {"search": "A learned potential (OrbMol-v2), with a correction for the solvent that we fitted to DFT, searched at random for the complexes, intermediates and saddles, with protons passing directly or by way of the other molecules. It kept only paths on which the named etchant breaks the named bond, though a water may bind the centre too, and which leave the cluster's other bonds whole. So an attack by another of the molecules, on another bond or on a capping group may be faster. Most of that search ran on a quicker network that we taught to copy the potential, which then refined the lowest. All structures are closed shells, so no path by way of radicals, or of the solid's own electrons and holes, was searched.", "structures_and_vibrations": "B3LYP-D4 in PySCF, in a C-PCM continuum of water with SMD's radii (but at least 2 Å for metals), then converged the lowest candidates, followed each saddle downhill to both its ends by relaxations in short steps, and gave the vibrations, by differences of its forces. Its basis is def2-SVP on H to F, and def2-TZVP on heavier atoms without the main groups' f functions, with diffuse functions on N, chalcogens and halogens. Every structure, vibration and energy here is from DFT or beyond. ", "energies": "Final energies are single points by PySCF, in the def2-TZVPD basis with density fitting, in SMD's continuum of water at 25 °C, with SMD18's radii for Br and I and at least 2 Å for each metal. Elements past Kr have def2's scalar-relativistic core potentials, and there is no other relativity, no spin–orbit coupling and no counterpoise correction. The second continuum is C-PCM, with 1.2 times the van der Waals radii (1.32 Å for H, and at least 2.4 Å for metals) and no surface tensions. The values in a vacuum are on the same structures. There most ions with two or more negative charges don't bind their last electrons, which only the basis holds in. CCSD(T) is a composite estimate of its basis limit in a vacuum, with ωB97M-V's solvation energy added: Hartree–Fock in quadruple zeta, MP2's correlation extrapolated from triple and quadruple zeta (both by PySCF), and Psi4's DLPNO-CCSD(T) less its local MP2 in triple zeta, with its normal cut-offs, but for a tight one on pairs and looser ones on triples. The bases are jun-cc-pV(n+d)Z for H, B to F and Al to Cl, cc-pwCVnZ for the d block, and aug-cc-pwCVnZ less its highest diffuse shell for the heavier p block, with core potentials from Cu on. The d block's outer cores and the heavier p block's d shells are correlated, and other cores are frozen. On 14 small reactions of ours, the local approximation was 0.014 eV (0.6% of their mean size) from canonical CCSD(T) on average, and at most 0.04 eV (3%), and bound every complex a little too weakly.", "charges_and_bond_orders": "Charges, Wiberg's bond orders (both in intrinsic atomic orbitals) and frontier levels are ωB97M-V's in SMD. Atoms are numbered by their lines in that point's own structure, and angles are in degrees.", "free_energies": "A free energy adds to each method's energy the zero-point and thermal terms of a rigid rotor and harmonic oscillator, with Grimme's free-rotor entropy for soft modes, at 1 mol/L. Each state is the lowest arrangement that was found for it, with no symmetry number or entropy of conformers, so values are for one bond. Changes of conformer and of hydrogen bonds, the moves of protons away from an intermediate's centre or within the reactants' and products' complexes, and a metal's uptake of water are all taken to be fast.", "barriers_and_rates": "The barrier is the largest rise in free energy along the path, from the separate reactants, their complex, or any intermediate that is reached before that rise's top. B3LYP-D4, with estimated thermal terms, judges which minima off the path are so reached. But where such a minimum seemed deep enough to raise the barrier, and its way in lay within about 30 kJ/mol of that top, ωB97M-V at 25 °C settles it for all methods. Every method's barrier is along the path that is lowest by ωB97M-V, which needn't be its own lowest. Rates are Eyring's, with no tunnelling or recrossing. The continuum is that of pure water at 25 °C at every temperature, which is a rough stand-in for a hot or concentrated bath, and its own entropy is counted in the energy. Bringing molecules together costs a gas's entropy here, so a barrier from the separate reactants probably grows too fast with temperature, by roughly 15 kJ/mol in 100 K, and these rates give no reliable activation energy."}, "known_errors": "These calculations missed their check against measurements, in every method. On 31 measured rates of molecules in water, ωB97M-V's barriers are 13 kJ/mol (17%) off on average, which is over a hundredfold in rate. It orders 49 of 53 clearly different pairs of molecules' rates rightly, but its differences are about as far off as the measured ones are large. Against 19 etch rates of Si, Ge and their compounds, each taken as one site's barrier, it's 27 kJ/mol (30%) off, and orders only 16 of 21 clear pairs rightly, so it doesn't predict selectivities. Its 22 activation energies are 30 kJ/mol (51%) too low on average. No molecule tested an oxidation, fluoride's attack on Si, or any bond of Si or Ge but Si–O, and nothing tested HfO₂, ZrO₂, a low-k film or any III–V compound but AlN. For Si–Si and Si–H bonds, ωB97M-V's barriers are 4 kJ/mol (5%) off on average against five etch rates of silicon, in baths with no oxidant. In our own tests, three new searches in place of the one, with an earlier and less thorough way of following them up, moved 102 barriers by 4 kJ/mol (6%) on average, 13 of them by over 10, and by at most 26. Converging and vibrating the structures again in a triple-zeta basis on every atom moved 21 smaller cases' barriers by 1.2 kJ/mol (1.4%) on average, and by at most 4. The forces leave out the grid's response. Adding it, on a finer grid, moved 34 structures' free energies by 0.3 kJ/mol on average (0.4% of a typical barrier), and by at most 3.", "separate_reactants": {"about": "The zero of every level is the cluster alone at 1 mol/L, and the etchant together with its waters at 1 mol/L, each in the continuum.", "cluster": {"centre": "Si10", "centre's_charge": 0.24, "centre's_neighbours": [{"atoms": "Si10–Si8", "group": "SiH(Si)(Si), which leaves", "length_ang": 2.347, "bond_order": 0.99, "charge": 0.03}, {"atoms": "Si10–Si4", "group": "SiH(Si)(Si)", "length_ang": 2.348, "bond_order": 0.99, "charge": 0.03, "angle_from_the_leaving_atom": 110}, {"atoms": "Si10–H25", "group": "H", "length_ang": 1.49, "bond_order": 0.96, "charge": -0.1, "angle_from_the_leaving_atom": 110}, {"atoms": "Si10–H26", "group": "H", "length_ang": 1.49, "bond_order": 0.96, "charge": -0.1, "angle_from_the_leaving_atom": 110}], "highest_filled_eV": -9.508, "lowest_empty_eV": 0.382}, "etchant_with_its_waters": {"molecules": "F⁻ + 3 H₂O", "highest_filled_eV": -11.043, "imaginary_modes_counted_as_real_per_cm": ["44i"]}}, "mechanism": "direct: no adduct of the new group was found to lie on the path", "lowest_path_found": [{"point": "the reactants' complex", "molecules": "Si₁₀H₁₆ + F⁻ + 3 H₂O", "free_energy_at_25_C_kJ_per_mol": {"ωB97M-V": 32.4, "PBE0-D3(BJ)": 33.1, "r²SCAN-D4": 32.0, "LC-ωPBE-D3(BJ)": 33.1, "ωB97M-V in C-PCM": 41.7}, "energy_without_thermal_terms_by_ωB97M-V_kJ_per_mol": -25.9, "centre": "Si10", "centre's_charge": 0.24, "centre's_neighbours": [{"atoms": "Si10–Si8", "group": "SiH(Si)(Si), which leaves", "length_ang": 2.347, "bond_order": 0.99, "charge": 0.03}, {"atoms": "Si10–Si4", "group": "SiH(Si)(Si)", "length_ang": 2.346, "bond_order": 0.99, "charge": 0.03, "angle_from_the_leaving_atom": 110}, {"atoms": "Si10–H29", "group": "H", "length_ang": 1.491, "bond_order": 0.96, "charge": -0.11, "angle_from_the_leaving_atom": 109}, {"atoms": "Si10–H30", "group": "H", "length_ang": 1.487, "bond_order": 0.96, "charge": -0.1, "angle_from_the_leaving_atom": 111}]}, {"point": "saddle 1", "what": "Between the two ends of its descents, Si10–F11 forms and Si10–Si8 breaks.", "unstable_mode_per_cm": "43i", "that_mode_mostly_changes": ["Si8–Si10"], "free_energy_at_25_C_kJ_per_mol": {"ωB97M-V": 85.5, "PBE0-D3(BJ)": 97.1, "r²SCAN-D4": 92.4, "LC-ωPBE-D3(BJ)": 116.6, "ωB97M-V in C-PCM": 83.8}, "energy_without_thermal_terms_by_ωB97M-V_kJ_per_mol": 20.9, "centre": "Si10", "centre's_charge": 0.82, "centre's_neighbours": [{"atoms": "Si10–Si8", "group": "SiH(Si)(Si), which leaves", "length_ang": 3.101, "bond_order": 0.24, "charge": -0.34}, {"atoms": "Si10–Si4", "group": "SiH(Si)(Si)", "length_ang": 2.332, "bond_order": 0.97, "charge": 0.0, "angle_from_the_leaving_atom": 83}, {"atoms": "Si10–F11", "group": "F", "length_ang": 1.672, "bond_order": 0.54, "charge": -0.57, "hydrogen_bonds_accepted": 2, "angle_from_the_leaving_atom": 77}, {"atoms": "Si10–H29", "group": "H", "length_ang": 1.505, "bond_order": 0.84, "charge": -0.2, "angle_from_the_leaving_atom": 171}, {"atoms": "Si10–H30", "group": "H", "length_ang": 1.48, "bond_order": 0.91, "charge": -0.15, "angle_from_the_leaving_atom": 75}]}, {"point": "intermediate 1", "what": "an intermediate with the bond broken and a new group on the centre", "molecules": "Si₁₀H₁₆F⁻ + 3 H₂O", "free_energy_at_25_C_kJ_per_mol": {"ωB97M-V": 69.5, "PBE0-D3(BJ)": 79.7, "r²SCAN-D4": 77.2, "LC-ωPBE-D3(BJ)": 100.2, "ωB97M-V in C-PCM": 65.8}, "energy_without_thermal_terms_by_ωB97M-V_kJ_per_mol": 6.7, "centre": "Si10", "centre's_charge": 0.86, "centre's_neighbours": [{"atoms": "Si10–Si8", "group": "SiH(Si)(Si), which leaves", "length_ang": 3.471, "bond_order": 0.06, "charge": -0.32}, {"atoms": "Si10–Si4", "group": "SiH(Si)(Si)", "length_ang": 2.346, "bond_order": 0.96, "charge": 0.0, "angle_from_the_leaving_atom": 91}, {"atoms": "Si10–F11", "group": "F", "length_ang": 1.673, "bond_order": 0.54, "charge": -0.6, "hydrogen_bonds_accepted": 1, "angle_from_the_leaving_atom": 163}, {"atoms": "Si10–H29", "group": "H", "length_ang": 1.479, "bond_order": 0.92, "charge": -0.16, "angle_from_the_leaving_atom": 66}, {"atoms": "Si10–H30", "group": "H", "length_ang": 1.479, "bond_order": 0.92, "charge": -0.15, "angle_from_the_leaving_atom": 74}]}, {"point": "saddle 2", "what": "Between the two ends of its descents, Si10–O13 forms and H34 moves from O13 to Si8.", "unstable_mode_per_cm": "887i", "that_mode_mostly_changes": ["O13–H34", "Si8–H34"], "free_energy_at_25_C_kJ_per_mol": {"ωB97M-V": 94.3, "PBE0-D3(BJ)": 104.0, "r²SCAN-D4": 88.5, "LC-ωPBE-D3(BJ)": 116.5, "ωB97M-V in C-PCM": 88.7}, "energy_without_thermal_terms_by_ωB97M-V_kJ_per_mol": 35.0, "centre": "Si10", "centre's_charge": 0.93, "centre's_neighbours": [{"atoms": "Si10–Si8", "group": "SiH(Si)(Si), which leaves", "length_ang": 4.289, "bond_order": 0, "charge": -0.21}, {"atoms": "Si10–Si4", "group": "SiH(Si)(Si)", "length_ang": 2.362, "bond_order": 0.93, "charge": -0.02, "angle_from_the_leaving_atom": 77}, {"atoms": "Si10–F11", "group": "F", "length_ang": 1.748, "bond_order": 0.44, "charge": -0.68, "hydrogen_bonds_accepted": 0, "angle_from_the_leaving_atom": 140}, {"atoms": "Si10–O13", "group": "OH₂", "length_ang": 1.977, "bond_order": 0.37, "charge": -0.75, "hydrogen_bonds_accepted": 1, "angle_from_the_leaving_atom": 41}, {"atoms": "Si10–H29", "group": "H", "length_ang": 1.485, "bond_order": 0.91, "charge": -0.18, "angle_from_the_leaving_atom": 127}, {"atoms": "Si10–H30", "group": "H", "length_ang": 1.482, "bond_order": 0.9, "charge": -0.19, "angle_from_the_leaving_atom": 63}], "other_changing_bonds": [{"atoms": "Si8–H34", "length_ang": 1.853, "bond_order": 0.53}, {"atoms": "O13–H34", "length_ang": 1.245, "bond_order": 0.39}]}, {"point": "the products' complex", "molecules": "Si₁₀H₁₈OF⁻ + 2 H₂O", "free_energy_at_25_C_kJ_per_mol": {"ωB97M-V": -18.9, "PBE0-D3(BJ)": 7.9, "r²SCAN-D4": -8.6, "LC-ωPBE-D3(BJ)": 4.3, "ωB97M-V in C-PCM": -22.5}, "energy_without_thermal_terms_by_ωB97M-V_kJ_per_mol": -85.7, "centre": "Si10", "centre's_charge": 1.03, "centre's_neighbours": [{"atoms": "Si10–Si8", "group": "SiH₂(Si)(Si), which leaves", "length_ang": 4.036, "bond_order": 0, "charge": 0.22}, {"atoms": "Si10–Si4", "group": "SiH(Si)(Si)", "length_ang": 2.353, "bond_order": 0.89, "charge": -0.04}, {"atoms": "Si10–F11", "group": "F", "length_ang": 1.796, "bond_order": 0.38, "charge": -0.65, "hydrogen_bonds_accepted": 1}, {"atoms": "Si10–O14", "group": "OH", "length_ang": 1.71, "bond_order": 0.67, "charge": -0.87, "hydrogen_bonds_accepted": 1}, {"atoms": "Si10–H29", "group": "H", "length_ang": 1.493, "bond_order": 0.86, "charge": -0.21}, {"atoms": "Si10–H30", "group": "H", "length_ang": 1.57, "bond_order": 0.69, "charge": -0.3}]}], "barrier": {"at_25_C_kJ_per_mol": {"ωB97M-V": 94.3, "PBE0-D3(BJ)": 104.0, "r²SCAN-D4": 92.4, "LC-ωPBE-D3(BJ)": 116.6, "ωB97M-V in C-PCM": 88.7}, "range_over_the_methods_kJ_per_mol": 27.9, "that_range_as_percent_of_ωB97M-V's_barrier": 30, "by_ωB97M-V_it_runs": "from the separate reactants to saddle 2", "its_parts_by_ωB97M-V_kJ_per_mol": {"energy_in_a_vacuum": -62.5, "the_continuum": 97.5, "zero_point_energy": -1.1, "thermal_enthalpy": -2.3, "minus_T_times_entropy": 62.7}, "the_same_rise_by_the_structures'_B3LYP-D4_kJ_per_mol": 121.1}, "rates": [{"celsius": 25, "barrier_by_ωB97M-V_kJ_per_mol": 94.3, "log10_of_the_rate_per_second_with_1_mol_per_L_of_etchant": {"ωB97M-V": -3.7, "PBE0-D3(BJ)": -5.4, "r²SCAN-D4": -3.4, "LC-ωPBE-D3(BJ)": -7.6, "ωB97M-V in C-PCM": -2.8}, "log10_of_the_dilute_rate_constant_from_the_separate_reactants_by_ωB97M-V_L_per_mol_s": -3.7}, {"celsius": 80, "barrier_by_ωB97M-V_kJ_per_mol": 105.7, "log10_of_the_rate_per_second_with_1_mol_per_L_of_etchant": {"ωB97M-V": -2.8, "PBE0-D3(BJ)": -4.2, "r²SCAN-D4": -2.4, "LC-ωPBE-D3(BJ)": -6.1, "ωB97M-V in C-PCM": -2.0}}], "another_path": {"mechanism": "direct: no adduct of the new group was found to lie on the path", "points": ["the reactants' complex", "saddle 1", "intermediate 1", {"point": "held point 1", "what": "No lower saddle was found for this part, in which Si10–O13 forms. In its place this is the structure relaxed with Si10–O13 held apart, from which DFT falls to the bonded side when it's let go.", "force_left_on_that_bond_eV_per_ang": 0.06, "free_energy_at_25_C_kJ_per_mol": {"ωB97M-V": 80.5, "PBE0-D3(BJ)": 96.8, "r²SCAN-D4": 90.8, "LC-ωPBE-D3(BJ)": 115.5, "ωB97M-V in C-PCM": 77.3}, "energy_without_thermal_terms_by_ωB97M-V_kJ_per_mol": 23.4, "centre": "Si10", "centre's_charge": 0.93, "centre's_neighbours": [{"atoms": "Si10–Si8", "group": "SiH(Si)(Si), which leaves", "length_ang": 4.401, "bond_order": 0, "charge": -0.42}, {"atoms": "Si10–Si4", "group": "SiH(Si)(Si)", "length_ang": 2.344, "bond_order": 0.97, "charge": -0.03, "angle_from_the_leaving_atom": 74}, {"atoms": "Si10–F11", "group": "F", "length_ang": 1.65, "bond_order": 0.59, "charge": -0.6, "hydrogen_bonds_accepted": 0, "angle_from_the_leaving_atom": 138}, {"atoms": "Si10–O13", "group": "OH₂", "length_ang": 3.368, "bond_order": 0, "charge": -0.79, "hydrogen_bonds_accepted": 1, "angle_from_the_leaving_atom": 49}, {"atoms": "Si10–H29", "group": "H", "length_ang": 1.483, "bond_order": 0.92, "charge": -0.16, "angle_from_the_leaving_atom": 114}, {"atoms": "Si10–H30", "group": "H", "length_ang": 1.478, "bond_order": 0.92, "charge": -0.16, "angle_from_the_leaving_atom": 48}], "other_imaginary_modes_counted_as_real_per_cm": ["28i"]}, {"point": "intermediate 2", "what": "an intermediate with the bond broken and a new group on the centre", "molecules": "Si₁₀H₁₈OF⁻ + 2 H₂O", "free_energy_at_25_C_kJ_per_mol": {"ωB97M-V": 79.0, "PBE0-D3(BJ)": 93.7, "r²SCAN-D4": 84.3, "LC-ωPBE-D3(BJ)": 112.0, "ωB97M-V in C-PCM": 70.6}, "energy_without_thermal_terms_by_ωB97M-V_kJ_per_mol": 9.8, "centre": "Si10", "centre's_charge": 0.92, "centre's_neighbours": [{"atoms": "Si10–Si8", "group": "SiH(Si)(Si), which leaves", "length_ang": 4.708, "bond_order": 0, "charge": -0.43}, {"atoms": "Si10–Si4", "group": "SiH(Si)(Si)", "length_ang": 2.349, "bond_order": 0.96, "charge": -0.01, "angle_from_the_leaving_atom": 74}, {"atoms": "Si10–F11", "group": "F", "length_ang": 1.705, "bond_order": 0.49, "charge": -0.65, "hydrogen_bonds_accepted": 0, "angle_from_the_leaving_atom": 142}, {"atoms": "Si10–O12", "group": "OH₂", "length_ang": 2.215, "bond_order": 0.25, "charge": -0.73, "hydrogen_bonds_accepted": 0, "angle_from_the_leaving_atom": 41}, {"atoms": "Si10–H29", "group": "H", "length_ang": 1.479, "bond_order": 0.91, "charge": -0.18, "angle_from_the_leaving_atom": 60}, {"atoms": "Si10–H30", "group": "H", "length_ang": 1.48, "bond_order": 0.91, "charge": -0.17, "angle_from_the_leaving_atom": 120}], "imaginary_modes_counted_as_real_per_cm": ["16i"]}, {"point": "saddle 3", "what": "Between the two ends of its descents, H34 moves from O13 to Si8.", "unstable_mode_per_cm": "946i", "that_mode_mostly_changes": ["O13–H34", "Si8–H34"], "free_energy_at_25_C_kJ_per_mol": {"ωB97M-V": 95.4, "PBE0-D3(BJ)": 103.7, "r²SCAN-D4": 89.0, "LC-ωPBE-D3(BJ)": 117.7, "ωB97M-V in C-PCM": 87.6}, "energy_without_thermal_terms_by_ωB97M-V_kJ_per_mol": 38.1, "centre": "Si10", "centre's_charge": 0.93, "centre's_neighbours": [{"atoms": "Si10–Si8", "group": "SiH(Si)(Si), which leaves", "length_ang": 4.283, "bond_order": 0, "charge": -0.2}, {"atoms": "Si10–Si4", "group": "SiH(Si)(Si)", "length_ang": 2.363, "bond_order": 0.93, "charge": -0.03, "angle_from_the_leaving_atom": 77}, {"atoms": "Si10–F11", "group": "F", "length_ang": 1.749, "bond_order": 0.44, "charge": -0.68, "hydrogen_bonds_accepted": 0, "angle_from_the_leaving_atom": 139}, {"atoms": "Si10–O13", "group": "OH₂", "length_ang": 1.972, "bond_order": 0.38, "charge": -0.76, "hydrogen_bonds_accepted": 1, "angle_from_the_leaving_atom": 42}, {"atoms": "Si10–H29", "group": "H", "length_ang": 1.485, "bond_order": 0.91, "charge": -0.18, "angle_from_the_leaving_atom": 128}, {"atoms": "Si10–H30", "group": "H", "length_ang": 1.483, "bond_order": 0.9, "charge": -0.19, "angle_from_the_leaving_atom": 63}], "other_changing_bonds": [{"atoms": "Si8–H34", "length_ang": 1.845, "bond_order": 0.54}, {"atoms": "O13–H34", "length_ang": 1.258, "bond_order": 0.38}]}, "the products' complex"], "barrier_at_25_C_kJ_per_mol": {"ωB97M-V": 95.4, "PBE0-D3(BJ)": 103.7, "r²SCAN-D4": 92.4, "LC-ωPBE-D3(BJ)": 117.7, "ωB97M-V in C-PCM": 87.6}}, "net_reaction": {"about": "That bond's reaction with the neutral reagent, between separate molecules in the continuum with no explicit water, each at 1 mol/L but for water, which is pure. Against eight measured equilibria, ωB97M-V's net reactions are 28 kJ/mol (109%) too favourable for the four in which HF replaces a borate's OH, and 6 (47%) off on average for the rest. Against the NBS tables (Wagman et al., J. Phys. Chem. Ref. Data 11, Suppl. 2, 1982), ωB97M-V in SMD hydrates a lone HF 14 kJ/mol (43%) too weakly, and a water 4 kJ/mol (16%) too strongly, which by itself makes the side with HF too high.", "smiles": "F + [SiH2]1[SiH]2[SiH2][SiH]3[SiH2][SiH]1[SiH2][SiH]([SiH2]2)[SiH2]3 >> F[SiH2][SiH]1[SiH2][SiH]2[SiH2][SiH2][SiH2][SiH]([SiH2]1)[SiH2]2", "free_energy_at_25_C_kJ_per_mol": {"ωB97M-V": -63.1, "PBE0-D3(BJ)": -41.7, "r²SCAN-D4": -58.3, "LC-ωPBE-D3(BJ)": -45.7, "CCSD(T)": -54.3, "ωB97M-V in C-PCM": -62.8}, "energy_without_thermal_terms_by_ωB97M-V_kJ_per_mol": -90.4}, "other_saddles_or_held_points": {"about": "These are the structures' own B3LYP-D4 energies, with no thermal terms, above the reactants' complex. None is on the paths above.", "list": [{"between": ["the reactants' complex", "an adduct"], "is_a_saddle": true, "energy_kJ_per_mol": 22.3, "changing_bonds_ang": ["Si–F 2.19"]}, {"between": ["intermediate 1", "an adduct"], "is_a_saddle": true, "energy_kJ_per_mol": 70.7, "changing_bonds_ang": ["Si–Si 3.09"]}, {"between": ["intermediate 2", "an adduct"], "is_a_saddle": true, "energy_kJ_per_mol": 77.4, "changing_bonds_ang": ["Si–Si 4.17", "Si–O 3.42"]}, {"between": ["the products' complex", "an adduct"], "is_a_saddle": true, "energy_kJ_per_mol": 117.7, "changing_bonds_ang": ["Si–Si 3.59", "Si–H 1.72", "O–H 1.41"]}]}, "starts_in_the_search": 9423, "series": ["A bond on an edge of a ten-atom cage cut from silicon and capped with H, as on a (100) face, in which what changes is the centre's groups", "Si–Si bonds of a centre with H in cages cut from silicon, in which what changes is the site", "MH₂–M′ in a ten-atom cage, as on a (100) face, in which what changes is the elements", "SiH₂–Si on an edge of a ten-atom cage cut from silicon and capped with H, as on a (100) face with each etchant"], "structures_ang": {"the separate cluster": ["Si 2.608 -0.470 -0.555", "Si 1.339 -1.629 1.045", "Si -0.480 -2.666 -0.016", "Si -1.821 -1.046 -1.058", "Si -0.543 0.114 -2.649", "Si 1.279 1.159 -1.601", "Si 0.479 2.664 0.014", "Si -0.793 1.516 1.619", "Si 0.545 -0.113 2.651", "Si -2.605 0.468 0.556", "H 3.126 -1.426 -1.574", "H 3.776 0.179 0.103", "H 2.189 -2.660 1.708", "H -1.287 -3.418 0.986", "H 0.016 -3.638 -1.030", "H -2.979 -1.706 -1.727", "H -0.052 -0.833 -3.688", "H -1.392 1.138 -3.322", "H 2.089 1.896 -2.615", "H -0.364 3.701 -0.643", "H 1.624 3.352 0.674", "H -1.299 2.478 2.642", "H -0.253 -0.840 3.678", "H 1.694 0.539 3.339", "H -3.433 -0.253 1.562", "H -3.466 1.494 -0.097"], "the reactants' complex": ["Si -2.753 0.868 2.214", "Si -3.510 1.072 0.001", "Si -3.294 -0.997 -1.087", "Si -1.043 -1.669 -1.088", "Si -0.348 -1.870 1.144", "Si -0.500 0.207 2.226", "Si 0.759 1.842 1.109", "Si 0.042 2.018 -1.118", "Si -2.211 2.677 -1.115", "Si 0.197 -0.041 -2.235", "F 3.785 -0.990 -0.032", "O 4.049 1.181 -1.410", "O 2.862 -3.125 -1.167", "O 3.535 -1.008 2.543", "H -3.580 -0.138 2.938", "H -2.903 2.173 2.918", "H -4.942 1.492 -0.003", "H -4.128 -2.018 -0.392", "H -3.787 -0.882 -2.487", "H -0.915 -2.985 -1.778", "H -1.236 -2.844 1.839", "H 1.043 -2.396 1.218", "H -0.025 0.076 3.634", "H 2.209 1.525 1.175", "H 0.548 3.153 1.786", "H 0.859 3.040 -1.834", "H -2.354 3.996 -0.437", "H -2.696 2.830 -2.515", "H -0.370 0.113 -3.604", "H 1.618 -0.454 -2.377", "H 3.443 1.095 -2.160", "H 3.926 0.338 -0.887", "H 3.201 -2.299 -0.719", "H 2.179 -3.464 -0.570", "H 3.611 -1.004 1.547", "H 2.729 -1.513 2.725"], "saddle 1": ["Si -3.804 0.814 0.557", "Si -2.031 0.136 1.933", "Si -0.385 1.809 1.930", "Si 0.262 2.582 -0.193", "Si -1.538 2.800 -1.695", "Si -3.037 1.001 -1.652", "Si -1.821 -0.902 -2.286", "Si 0.078 -1.005 -0.898", "Si -1.024 -1.780 1.031", "Si 1.998 1.409 -1.219", "F 2.897 0.324 -0.319", "O 2.849 -3.518 1.068", "O 2.730 -1.002 2.181", "O 4.014 -2.272 -1.157", "H -4.902 -0.193 0.633", "H -4.378 2.112 1.020", "H -2.529 -0.022 3.334", "H 0.827 1.317 2.649", "H -0.868 3.003 2.688", "H 0.758 3.983 0.031", "H -0.984 2.980 -3.069", "H -2.244 4.070 -1.352", "H -4.188 1.318 -2.551", "H -1.455 -0.677 -3.722", "H -2.768 -2.064 -2.317", "H 0.686 -2.299 -1.411", "H -0.082 -2.282 2.080", "H -2.069 -2.849 0.914", "H 3.109 2.414 -1.366", "H 1.758 0.937 -2.601", "H 3.477 -4.049 1.581", "H 2.774 -2.665 1.559", "H 1.917 -0.801 2.670", "H 2.668 -0.466 1.369", "H 3.673 -1.375 -1.010", "H 3.632 -2.788 -0.411"], "intermediate 1": ["Si 2.221 1.090 -3.411", "Si 0.190 2.127 -2.869", "Si 0.351 3.088 -0.731", "Si 1.304 1.726 0.932", "Si 3.071 0.386 0.156", "Si 2.611 -0.655 -1.894", "Si 0.720 -2.038 -1.705", "Si -1.290 -1.005 -1.014", "Si -1.494 0.494 -2.829", "Si -0.264 0.353 2.011", "F -0.006 0.626 3.641", "O -2.076 -2.893 3.384", "O -3.589 -2.121 1.213", "O -1.845 -0.908 5.321", "H 3.351 2.063 -3.381", "H 2.145 0.560 -4.804", "H -0.059 3.247 -3.831", "H 1.181 4.327 -0.809", "H -1.002 3.513 -0.267", "H 1.862 2.630 1.986", "H 3.389 -0.622 1.210", "H 4.279 1.250 0.009", "H 3.849 -1.391 -2.304", "H 1.129 -3.136 -0.770", "H 0.549 -2.720 -3.027", "H -0.586 0.040 -0.132", "H -2.795 1.238 -2.801", "H -1.488 -0.203 -4.155", "H -0.023 -1.102 1.901", "H -1.691 0.712 1.862", "H -2.613 -2.602 2.605", "H -1.180 -3.007 3.032", "H -2.968 -1.851 0.485", "H -4.081 -1.310 1.419", "H -1.201 -0.294 4.931", "H -1.949 -1.610 4.636"], "saddle 2": ["Si -0.701 -3.792 -0.528", "Si -2.227 -2.061 -0.112", "Si -1.772 -1.367 2.079", "Si 0.377 -0.453 2.367", "Si 2.040 -1.662 1.207", "Si 1.437 -2.855 -0.732", "Si 1.376 -1.424 -2.589", "Si 0.163 0.483 -1.949", "Si -2.032 -0.334 -1.694", "Si 0.243 1.891 2.102", "F -0.802 2.005 3.498", "O -1.520 3.970 -1.320", "O 1.386 1.948 0.491", "O 1.165 4.412 -0.701", "H -1.037 -4.513 -1.790", "H -0.761 -4.792 0.577", "H -3.615 -2.617 -0.136", "H -2.788 -0.372 2.529", "H -1.925 -2.560 2.964", "H 0.690 -0.684 3.813", "H 2.604 -2.650 2.176", "H 3.161 -0.739 0.860", "H 2.442 -3.948 -0.907", "H 0.853 -2.205 -3.753", "H 2.785 -1.071 -2.941", "H 0.053 1.297 -3.219", "H -2.959 0.754 -1.251", "H -2.631 -0.867 -2.958", "H 1.272 2.760 2.725", "H -0.787 2.459 1.201", "H -0.578 4.153 -1.096", "H -1.747 3.204 -0.771", "H 2.297 1.629 0.602", "H 0.915 1.335 -0.485", "H 1.282 5.101 -0.030", "H 1.340 3.562 -0.229"], "the products' complex": ["Si 0.886 -2.459 -2.594", "Si 2.602 -1.388 -1.414", "Si 2.314 -1.769 0.883", "Si 0.287 -0.916 1.700", "Si -1.402 -1.958 0.450", "Si -1.168 -1.607 -1.860", "Si -1.337 0.645 -2.508", "Si 0.663 1.860 -2.718", "Si 2.658 0.904 -1.932", "Si 0.181 1.393 1.262", "F 0.006 1.788 3.005", "O -3.472 1.234 2.566", "O -1.730 0.716 4.753", "O -1.329 2.161 1.030", "H 0.948 -3.930 -2.359", "H 1.042 -2.230 -4.059", "H 3.915 -1.970 -1.828", "H 2.387 -3.242 1.111", "H 3.468 -1.168 1.613", "H 0.157 -1.382 3.117", "H -1.393 -3.435 0.669", "H -2.749 -1.475 0.868", "H -2.268 -2.341 -2.557", "H -2.238 1.370 -1.565", "H -2.041 0.672 -3.826", "H 0.850 2.175 -4.169", "H 3.700 1.087 -2.988", "H 3.132 1.664 -0.743", "H 1.424 2.219 1.236", "H 0.299 1.028 -0.260", "H -3.007 1.007 3.399", "H -2.748 1.578 1.996", "H -1.851 1.347 5.478", "H -1.040 1.118 4.177", "H -1.624 2.133 0.107", "H 0.474 3.174 -2.041"], "held point 1": ["Si -0.972 -3.585 -0.588", "Si -2.745 -2.054 -0.470", "Si -2.675 -1.109 1.672", "Si -0.572 -0.266 2.318", "Si 1.326 -1.277 1.354", "Si 1.032 -2.373 -0.703", "Si 0.881 -0.880 -2.509", "Si -0.569 0.870 -1.895", "Si -2.550 -0.389 -2.116", "Si -0.668 2.077 2.336", "F -1.798 2.438 3.483", "O 3.972 1.028 -0.904", "O 1.727 2.449 -0.002", "O 1.492 5.097 0.620", "H -1.109 -4.438 -1.804", "H -0.992 -4.502 0.590", "H -4.041 -2.794 -0.573", "H -3.669 -0.003 1.792", "H -3.062 -2.140 2.679", "H -0.457 -0.557 3.783", "H 1.745 -2.309 2.350", "H 2.435 -0.287 1.290", "H 2.174 -3.332 -0.824", "H 0.593 -1.730 -3.713", "H 2.281 -0.393 -2.753", "H -0.657 1.538 -3.265", "H -3.777 0.456 -1.945", "H -2.776 -1.095 -3.422", "H 0.577 2.725 2.814", "H -1.154 2.730 1.103", "H 3.605 0.491 -1.627", "H 4.138 0.386 -0.195", "H 2.528 1.977 -0.322", "H 0.971 2.019 -0.475", "H 1.181 5.091 1.537", "H 1.589 4.142 0.386"], "intermediate 2": ["Si 3.214 -1.783 -1.251", "Si 2.960 -0.935 0.918", "Si 2.428 1.351 0.808", "Si 0.986 2.076 -0.918", "Si 0.765 0.612 -2.746", "Si 1.130 -1.666 -2.320", "Si -0.492 -2.745 -1.004", "Si -0.833 -1.715 1.088", "Si 1.281 -2.147 2.024", "Si -1.009 2.870 0.035", "F -0.396 4.383 0.526", "O -1.946 0.964 -0.592", "O -3.127 0.353 2.662", "O -4.493 1.085 0.379", "H 4.244 -1.020 -2.015", "H 3.684 -3.198 -1.181", "H 4.266 -1.033 1.642", "H 3.705 2.110 0.657", "H 1.844 1.781 2.113", "H 1.661 3.293 -1.466", "H -0.547 0.838 -3.415", "H 1.811 1.019 -3.733", "H 1.242 -2.325 -3.659", "H -1.747 -2.739 -1.823", "H -0.063 -4.183 -0.999", "H -1.600 -2.858 1.736", "H 1.745 -3.573 2.034", "H 1.349 -1.722 3.459", "H -1.402 2.401 1.381", "H -2.090 3.383 -0.836", "H -2.910 1.026 -0.363", "H -1.621 0.205 -0.036", "H -2.410 -0.128 2.184", "H -2.690 1.156 2.989", "H -4.819 1.995 0.451", "H -4.121 0.872 1.270"], "saddle 3": ["Si -0.679 -3.833 -0.413", "Si -2.311 -2.186 -0.062", "Si -1.982 -1.429 2.131", "Si 0.119 -0.439 2.509", "Si 1.877 -1.588 1.432", "Si 1.414 -2.787 -0.541", "Si 1.360 -1.346 -2.392", "Si 0.004 0.477 -1.797", "Si -2.148 -0.472 -1.660", "Si -0.051 1.903 2.242", "F -1.148 1.992 3.600", "O -0.284 4.191 -2.662", "O 1.139 1.977 0.671", "O 1.176 4.536 -0.326", "H -0.935 -4.574 -1.682", "H -0.723 -4.830 0.695", "H -3.665 -2.816 -0.132", "H -3.052 -0.462 2.509", "H -2.137 -2.608 3.035", "H 0.374 -0.663 3.968", "H 2.427 -2.563 2.421", "H 2.981 -0.624 1.146", "H 2.479 -3.826 -0.687", "H 0.933 -2.141 -3.584", "H 2.760 -0.906 -2.674", "H -0.097 1.293 -3.072", "H -3.170 0.557 -1.296", "H -2.620 -1.060 -2.953", "H 0.946 2.779 2.908", "H -1.054 2.476 1.311", "H -0.233 3.237 -2.834", "H 0.249 4.318 -1.842", "H 2.042 1.643 0.805", "H 0.683 1.361 -0.326", "H 1.229 3.623 0.053", "H 2.095 4.788 -0.503"]}, "run_times": ["search by a learned potential (OrbMol-v2) plus a model of solvation (36 atoms): 1,183 s on 32 vCPUs (AMD EPYC).", "convergence of saddles, with the descents to their ends, by B3LYP-D4 in C-PCM water, in PySCF, 8 runs (36 atoms): 1,250 to 10,190 s each on 16 vCPUs (AMD EPYC, Intel Xeon).", "relaxation of the lowest candidates by B3LYP-D4 in C-PCM water, in PySCF, 6 runs (26 to 36 atoms): 52 to 1,488 s each on 16 vCPUs (AMD EPYC).", "vibrations by B3LYP-D4 in C-PCM water, in PySCF, 18 runs (26 to 36 atoms): 543 to 1,622 s each on 32 vCPUs (AMD EPYC, Intel Xeon).", "def2-TZVPD single points in PySCF, in four functionals in SMD water, and in ωB97M-V also in C-PCM and a vacuum, 12 runs (28 to 36 atoms): 674 to 1,986 s each on 8 vCPUs (AMD EPYC, Intel Xeon).", "search by a learned potential (OrbMol-v2) plus a model of solvation, 3 runs (10 to 28 atoms): 37 to 600 s each on 16 vCPUs (AMD EPYC, Intel Xeon).", "relaxation of the lowest candidates by B3LYP-D4 in C-PCM water, in PySCF, 2 runs (2 to 10 atoms): 12 to 149 s each on 4 vCPUs (AMD EPYC, Intel Xeon).", "vibrations by B3LYP-D4 in C-PCM water, in PySCF, 2 runs (2 to 10 atoms): 7 to 75 s each on 4 vCPUs (AMD EPYC, Intel Xeon).", "search by a learned potential (OrbMol-v2) plus a model of solvation (2 atoms): 11 s on 4 vCPUs (AMD EPYC).", "def2-TZVPD single points in PySCF, in four functionals in SMD water, and in ωB97M-V also in C-PCM and a vacuum, 3 runs (2 to 26 atoms): 11 to 874 s each on 4 vCPUs (AMD EPYC, Intel Xeon)."]}